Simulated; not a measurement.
{"formula": "Fe4RhIr3", "space_group": "Pmmm", "property": "Mössbauer parameters", "of": {"nucleus": "193Ir"}, "method": {"name": "r²SCAN", "program": "dft", "known_error": "These runs use the DFT code's usual PAW data, as the ground state did."}, "notes": ["The hyperfine field rests on the calculated magnetic order, leaves out its orbital and dipolar parts, which can be as large, and isn't given as a value. It has hardly been tested at this nucleus, and may be several times off.", "Spin–orbit coupling is left out, which can move the gradients at and beside Ir. In our tests it moved some heavy elements' by next to nothing, and Bi's in Bi₂Se₃ by over half.", "The gradients are those of the magnetic state, whose order, uneven filling of the orbitals or slight distortion can give a site a gradient or an asymmetry that the structure's symmetry forbids.", "The remaining notes are on the crystal's structure and ground state.", "r²SCAN puts the magnetic metals Cr, Fe and Co too low in energy beside many of their compounds, so one that has been made can seem unstable, most of all where that element is among its competing phases.", "r²SCAN can give a metal moments that are too large, or that the real one lacks, and can choose the wrong order."], "caution": "The crystal's structure or ground state is in some doubt; see the notes after the results.", "structure": {"cell": {"a": 2.994, "b": 4.221, "c": 8.439}, "sites": [["Fe", "1a", 0, 0, 0], ["Fe", "1c", 0, 0, 0.5], ["Fe", "2r", 0, 0.5, 0.2494], ["Rh", "1f", 0.5, 0.5, 0], ["Ir", "1h", 0.5, 0.5, 0.5], ["Ir", "2s", 0.5, 0, 0.2492]], "relaxed_in": "r²SCAN", "starting_structure": "a calculated one from the Alexandria database"}, "values": {"sites": {"Ir1": {"isomer_shift_mm_per_s": 0.12, "quadrupole_splitting_mm_per_s": 0.29, "Vzz_1e21_V_per_m2": 1.82, "asymmetry": 0.51, "Vzz_axis": "along a", "contact_hyperfine_field_T": null}, "Ir2": {"isomer_shift_mm_per_s": 0.19, "quadrupole_splitting_mm_per_s": 0.16, "Vzz_1e21_V_per_m2": 1.07, "asymmetry": 0.02, "Vzz_axis": "along a", "contact_hyperfine_field_T": null}}, "mean_isomer_shift_mm_per_s": 0.17}, "ground_state": {"method": "r²SCAN", "program": "dft", "energy_above_hull_meV_per_atom": 3, "magnetic_order": "antiferromagnetic"}, "notes_on_the_results": {"notes": ["The parameters are for atoms at rest. Velocities are for the γ ray of 73 keV. The splitting has the sign of eQVzz, for the ground level's tabulated quadrupole moment Q of +751 mb (Stone, IAEA, INDC(NDS)-0833, 2021). A site's number counts its element's sites in the structure's order.", "At Ir1 the calculation gives a contact hyperfine field of zero.", "At Ir2 the calculation gives a contact hyperfine field of zero.", "By Löwdin's projections in the DFT code, Ir1's d orbitals hold 8.14 electrons, and dxy + dx²−y² − (dxz + dyz)/2 − dz² is +0.02, with z along the axis of Vzz; Ir2's d orbitals hold 8.14 electrons, and dxy + dx²−y² − (dxz + dyz)/2 − dz² is +0.02, with z along the axis of Vzz. These counts move charge from anions to cations, so they compare only between sites with like neighbours, and to about 0.03 electron. A positive imbalance makes Vzz more positive, but uneven p orbitals, which aren't counted, often outweigh it.", "The isomer shift is against Ir metal, from the density at the nucleus by a straight line that is fitted to the measured shifts of 7 sites. So few sites make the known error itself unsure, and five of them are complex ions, which we calculated in salts of our own choice.", "The remaining notes are on the crystal's structure and ground state.", "The crystal's relaxation moved far from the starting structure."]}, "run_times": {"this_property": ["r²SCAN single point with electric field gradients (16 atoms, 880 k-points, spin-polarised): 4.2 min on 16 vCPUs (Intel Xeon).", "r²SCAN single point with electric field gradients on a coarser k-mesh as a check (16 atoms, 420 k-points, spin-polarised): 66 s on 16 vCPUs (Intel Xeon).", "r²SCAN single point (16 atoms, 420 k-points, spin-polarised): 35 s on 16 vCPUs (AMD EPYC).", "Together these used 95 vCPU-minutes."]}}